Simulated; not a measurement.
{"formula": "ScMgAu2Zn2", "space_group": "P-3m1", "property": "electric field gradients and quadrupole couplings", "method": {"name": "r²SCAN", "program": "dft", "known_error": "These runs use's own PAW data, which differ from the ground state's."}, "notes": ["The gradients are for atoms at rest. Vzz is the tensor's principal value of largest size. A coupling is the size of eQVzz/h, for the isotope's tabulated quadrupole moment Q (Stone, IAEA, INDC(NDS)-0833, 2021).", "Spin–orbit coupling is left out, which can move the gradients at and beside Au. In our tests it moved some heavy elements' by next to nothing, and Bi's in Bi₂Se₃ by over half."], "caution": "Some of these results are doubtful; see the notes after them.", "structure": {"cell": {"a": 4.439, "c": 6.154}, "sites": [["Sc", "1a", 0, 0, 0], ["Mg", "1b", 0, 0, 0.5], ["Au", "2d", "1/3", "2/3", 0.2509], ["Zn", "2d", "1/3", "2/3", 0.7387]], "relaxed_in": "r²SCAN", "starting_structure": "a calculated one from the Alexandria database"}, "values": {"sites": {"Sc": {"Vzz_1e21_V_per_m2": -1.54, "asymmetry": 0.0, "isotope": "45Sc", "quadrupole_coupling_size_MHz": 8.21, "highest_NQR_line_MHz": 1.76}, "Mg": {"Vzz_1e21_V_per_m2": -0.77, "asymmetry": 0.0, "isotope": "25Mg", "quadrupole_coupling_size_MHz": 3.72, "highest_NQR_line_MHz": 1.12}, "Au": {"Vzz_1e21_V_per_m2": 29.4, "asymmetry": 0.0, "Vzz_axis": "along c", "isotope": "197Au", "quadrupole_coupling_size_MHz": 389, "highest_NQR_line_MHz": 194}, "Zn": {"Vzz_1e21_V_per_m2": 8.54, "asymmetry": 0.0, "isotope": "67Zn", "quadrupole_coupling_size_MHz": 25.2, "highest_NQR_line_MHz": 7.56}}}, "ground_state": {"method": "r²SCAN", "program": "dft", "energy_above_hull_meV_per_atom": 5, "magnetic_order": "none"}, "notes_on_the_results": {"notes": ["By Löwdin's projections in the DFT code, Au's d orbitals hold 9.73 electrons, and dxy + dx²−y² − (dxz + dyz)/2 − dz² is −0.04, with z along the axis of Vzz. These counts move charge from anions to cations, so they compare only between sites with like neighbours, and to about 0.03 electron. A positive imbalance makes Vzz more positive, but uneven p orbitals, which aren't counted, often outweigh it.", "The gradient at Au is less sure than the known error says. Those of linear gold(I) were 11 to 38% too small, and those of square-planar gold(III) up to 1.9 mm/s off, most of all where the measured one is near zero.", "At Sc, Mg and Zn, a coarser mesh of k-points may change the gradient by up to a quarter, or by 0.04 × 10²¹ V/m² where it is small."]}, "run_times": {"this_property": ["r²SCAN single point with electric field gradients (6 atoms, 4,500 k-points): 67 s on 4 vCPUs (Intel Xeon).", "r²SCAN single point with electric field gradients on a coarser k-mesh as a check (6 atoms, 2,156 k-points): 36 s on 4 vCPUs (Intel Xeon).", "r²SCAN single point (6 atoms, 972 k-points): 17 s on 4 vCPUs (AMD EPYC).", "Together these used 8.0 vCPU-minutes."]}}